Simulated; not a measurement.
{"formula": "C18H32CdN6O8", "space_group": "C2", "property": "point defect", "of": {"defect": "Cl on O's site", "site": ["O", "4c", 0.0747, 0.2885, 0.3106]}, "method": {"name": "HSE06 supercell at one k-point, with the atoms held where r²SCAN+rVV10 left them after a search in PBEsol, and corrected for its size", "program": "VASP 6.6.1, with our DFT code for the band gap and the permittivities, and pydefect 0.10.1 for the correction"}, "notes": ["Charges from +1 to −1 were calculated, in a supercell of 130 atoms whose images lie 10.5 Å apart. There, at one mean-value k-point, away from Γ, VASP relaxed 13 defect structures with PBEsol, and then, with r²SCAN+rVV10, the best at each charge that the defect held. A relaxation stops, often at its first step in the second functional, once it is predicted to gain under 4 meV more in the first or 8 meV in the second, and that gain is counted. One that runs out of steps may have up to 50 meV left. The size correction (after Kumagai and Oba) uses a static permittivity of 3.1 to 3.9 by axis. Of three sites it is on the one that is lowest at a charge of +1, by 0.21 and 0.54 eV in PBEsol. Its other charges were started only there, and on another site its levels may differ. Of the four sites that O has, only three were calculated.", "Only the nearest neighbours are listed, so longer bonds may be left out.", "The remaining notes are on the crystal's structure and ground state.", "The gap in r²SCAN+rVV10 is typically 20 to 30% too narrow, by our tests."], "caution": "Some of these results are doubtful; see the notes after them.", "structure": {"cell": {"a": 25.665, "b": 5.437, "c": 8.975, "beta": 107.25}, "sites": [["N", "4c", 0.045, 0, 0.9346], ["N", "4c", 0.1371, 0.5569, 0.5467], ["N", "4c", 0.154, 0.3014, 0.8255], ["H", "4c", 0.012, 0.1436, 0.6432], ["H", "4c", 0.0151, 0.8777, 0.8812], ["H", "4c", 0.0304, 0.8294, 0.6422], ["H", "4c", 0.0703, 0.0578, 0.5866], ["H", "4c", 0.0651, 0.9175, 0.0374], ["H", "4c", 0.0997, 0.854, 0.4088], ["H", "4c", 0.1123, 0.8956, 0.8612], ["H", "4c", 0.1278, 0.3761, 0.5488], ["H", "4c", 0.1485, 0.8117, 0.2111], ["H", "4c", 0.1674, 0.145, 0.7849], ["H", "4c", 0.1758, 0.6468, 0.9156], ["H", "4c", 0.1829, 0.5463, 0.307], ["H", "4c", 0.1952, 0.8384, 0.4007], ["H", "4c", 0.2334, 0.1347, 0.1544], ["H", "4c", 0.239, 0.9252, 0.0092], ["H", "4c", 0.2519, 0.3212, 0.7971], ["Cd", "2a", 0, 0.3339, 0], ["C", "4c", 0.0464, 0.0164, 0.6657], ["C", "4c", 0.0748, 0.5134, 0.2862], ["C", "4c", 0.0804, 0.0358, 0.8362], ["C", "4c", 0.1071, 0.2887, 0.8637], ["C", "4c", 0.1179, 0.6769, 0.3955], ["C", "4c", 0.1643, 0.7208, 0.3239], ["C", "4c", 0.1661, 0.6733, 0.6749], ["C", "4c", 0.1838, 0.5267, 0.8273], ["C", "4c", 0.2448, 0.4735, 0.8679], ["O", "4c", 0.0428, 0.6245, 0.1697], ["O", "4c", 0.0747, 0.2885, 0.3106], ["O", "4c", 0.0864, 0.4652, 0.9113], ["O", "4c", 0.1802, 0.8916, 0.6753]], "relaxed_in": "r²SCAN+rVV10", "starting_structure": "a measured one from the Crystallography Open Database"}, "values": {"host_band_gap_eV": 6.28, "stable_charges": [1, 0, -1], "transition_levels": [{"charges": "+1/0", "above_valence_band_eV": 3.26, "below_conduction_band_eV": 3.02}, {"charges": "0/-1", "above_valence_band_eV": 4.49, "below_conduction_band_eV": 1.79}]}, "ground_state": {"method": "r²SCAN+rVV10", "program": "our DFT code", "energy_above_hull_meV_per_atom": 110, "magnetic_order": "none"}, "notes_on_the_results": {"notes": ["VASP then ran HSE06 on three of the defect's structures and on the perfect cell, with the atoms held. Those are the states that were stable in r²SCAN or might become so, and the hybrid hasn't tested any other charge. The valence-band top is the perfect cell's highest level, moved by r²SCAN's step from its k-point to the true top, and the gap of 6.3 eV is HSE06's by our DFT code.", "As the Fermi level rises through the gap, the defect's charge goes from +1 to 0, then −1. (+1/0) lies 3.26 eV above the valence-band top and 3.02 eV below the conduction-band bottom. (0/−1) lies 4.49 eV above the valence-band top and 1.79 eV below the conduction-band bottom.", "Counting from the valence-band top, the study from r²SCAN+rVV10's energies, in the same gap, has (+1/0) at 3.06 eV; (0/−1) at 4.42 eV.", "At a charge of +1, it has 1 C at 1.77 Å, where O had 1 C at 1.24 Å, and lies 1.0 Å off the site. At a charge of 0, with one unpaired electron and 83% of the atoms' spin on one C and one O, it has 1 C at 1.98 Å, where O had 1 C at 1.24 Å, and lies 0.9 Å off the site. At a charge of −1, it has 4 H at 2.49 to 2.92 Å, 1 Cd at 2.76 Å and 1 C at 2.97 Å, where O had 1 C at 1.24 Å, 1 H at 2.54 Å and 1 Cd at 2.89 Å, and lies 1.5 Å off the site, and one C atom has moved 0.8 Å away from the defect's site.", "HSE06 often makes so wide a gap too narrow, by a few tenths of an eV or, in the widest, by over 2 eV, so levels may lie further from one edge or both than is given, and one just inside the true gap may be missed."], "on_the_method": {"known_error": "Twenty donors' levels were 0.13 eV from measured ones on average, but the eight deeper than 0.1 eV were 0.3 off and the worst 1.2."}}, "run_times": {"this_property": ["Our DFT code, r²SCAN single point, 2 runs (65 atoms): 12 s (15 k-points) and 27 s (80 k-points) on 16 vCPUs (AMD EPYC).", "Our DFT code, r²SCAN single point with band energies, 3 runs (65 atoms, 15 k-points): from 21 s (bands at 25 k-points) to 44 s (bands at 44 k-points) on 16 vCPUs (AMD EPYC), summing to 95 s.", "Our DFT code, HSE06 single point with band energies (65 atoms, 15 k-points, bands at 5 k-points): 6.6 min on 16 vCPUs (AMD EPYC).", "Our DFT code, r²SCAN single point with band energies (65 atoms, 36 k-points, bands at 4 k-points): 17 s on 16 vCPUs (AMD EPYC).", "Our DFT code, r²SCAN DFPT Γ-point phonons, permittivity and Born charges with their ground state (65 atoms, 15 k-points, further k-points of its own for the field's response): 3.5 min on 16 vCPUs (AMD EPYC).", "pydefect, finite-size charge corrections, 14 runs: 1 to 3 s each on 4 vCPUs (AMD EPYC), summing to 34 s.", "Its runs, timed or not, include those on the perfect crystal, and the semilocal search for the defect's structures."]}}